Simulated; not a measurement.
{"formula": "PrMo6Se8", "space_group": "R-3", "property": "optical response and colour of a metal", "method": {"name": "r²SCAN", "program": "our DFT code", "known_error": "In our tests on 21 metals, its reflectance near 633 nm missed the measured one by 4 percentage points in the median, but by 19 to 28 in copper, TiN and AuAl₂, and in an earlier test by 38 in VN."}, "notes": ["The spectrum is that of independent particles, without local fields or spin–orbit coupling. The free electrons' damping isn't calculated, but taken as 0.1 eV. The transitions between bands are smeared by 0.1 eV, and their lifetimes, which would smooth peaks and dips, are left out.", "A reflectance is a flat surface's at normal incidence, and the colour is that of its mirror reflection in daylight. They and ε are means over polarisations. The film is free-standing and has that mean ε, and the sunlight is AM1.5G. The sphere is far smaller than the wavelength, and a value for a range is a mean over photon energy.", "The 4f electrons of Pr are held in the core, so every transition from or to them is missing.", "The lowest plasmon is taken as the first energy at which ε₁ rises through zero with an ε₂ under 2, or under 5 if that zero is sharp. The strongest peak of energy loss can lie far higher. Over 8 eV ε₁ often grazes zero, so the plasmon can be many eV wide, and another zero could have counted. Its energy hasn't been tested against measurement.", "The remaining notes are on the crystal's structure and ground state.", "Pr is calculated as trivalent, with its 4f electrons held in the core, so their moment and levels are left out. Its PAW file is pslibrary's, regenerated with an added f projector that was set by agreement with VASP."], "values": {"unscreened_plasma_energy_of_free_electrons_eV": 1.19, "least_unscreened_plasma_energy_over_polarisations_eV": 0.82, "polarisation_of_plasmon_and_onset": "along c", "lowest_plasmon_eV": 19.64, "interband_onset_eV": null, "reflectance_percent": {"450 nm": 43, "550 nm": 42, "633 nm": 43, "650 nm": 43}, "permittivity_at_633_nm": {"ε1": 18, "ε2": 11}, "interband_ε2": {"0.5 eV": 7.1, "0.75 eV": 4.0, "1 eV": 2.5, "1.25 eV": 3.9, "1.5 eV": 4.5, "2 eV": 11, "3 eV": 13, "5 eV": 13}, "colour_CIELAB": {"L*": 71, "a*": 1, "b*": -1, "C*": 2}, "sunlight_absorbed_by_an_opaque_piece_percent": 61, "daylight_through_a_10_nm_film_percent": 31, "width_of_hyperbolic_range_eV": 0.0, "absorption_of_a_small_sphere_in_water_um2_per_um3": {"400 to 700 nm": 6.6, "700 to 1350 nm": 1.4}, "mean_interband_ε2_from_800_to_2500_nm": 3.8}, "structure": {"cell": {"a": 9.557, "c": 12.025}, "sites": [["Pr", "3a", 0, 0, 0], ["Mo", "18f", 0.0151, 0.1676, 0.4081], ["Se", "6c", 0, 0, 0.2422], ["Se", "18f", 0.0013, 0.6286, 0.7492]], "relaxed_in": "r²SCAN", "starting_structure": "a calculated one from the Materials Project"}, "ground_state": {"method": "r²SCAN", "program": "our DFT code", "energy_above_hull_meV_per_atom": 0, "magnetic_order_without_4f_moments": "none"}, "notes_on_the_results": {"notes": ["The free electrons' plasma energy is 1.19 eV (0.8 across c and 1.7 along c). The plasmon is given for light polarised along c, where the crystal conducts best. That polarisation's ε₁ first rises through zero at 0.42 eV, but with an ε₂ of 9.3 that is too damped to count as a plasmon. The lowest zero that is sharp, or has little loss, is the plasmon at 19.64 eV.", "Up to 8 eV, the mean ε₂ of the transitions between bands has a local peak of 19 at 3.9 eV. For light polarised along c, the ε₂ of the transitions between bands is already over 1 at 0.3 eV, the lowest energy that is looked at, so no onset is given. A clear window, in which it stays under 1 just above the plasmon, is looked for only where the plasmon lies under 5 eV.", "At 633 nm, depending on the polarisation, it reflects 44% across c and 40% along c, a contrast of 4 points.", "The absorption of a small sphere of it in water has no strong, clear peak between 0.5 and 5 eV, but rises to 41 μm² per μm³ by 5 eV. The sphere's plasmon needs ε₁ near −3.5 and a small ε₂.", "From 4.11 eV to 4.77 eV, ε₁ is negative for one polarisation and positive for another, and that is the widest of several such stretches. But to count as hyperbolic it has to be larger in size than ε₂ in both, and no such range is 0.05 eV wide. Within that stretch it comes nearest at 4.53 eV, where ε is 1.8 + 15i across c and −1.8 + 16i along c.", "The remaining notes are on the crystal's structure and ground state.", "The ground state's Fermi level lies about 0.2 eV below a gap of about 0.9 eV, with 1 hole between them for every 15 atoms."]}, "run_times": {"this_property": ["Our DFT code, r²SCAN single point with independent-particle optics (15 atoms, 200 k-points, 237 bands, k·p interpolation between the k-points): 75 s on 16 vCPUs (AMD EPYC)."]}}